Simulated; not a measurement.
{"formula": "Ca2Pt4CuAs3", "space_group": "P-4m2", "property": "Bader charges", "method": {"name": "r²SCAN, with Bader's analysis of the density", "program": "our DFT code", "known_error": "In our tests on over 100 crystals, our DFT code's and VASP's mean charges of an element differed by 0.01 e in the median, and by about 0.3 e at most, in perchlorates, where our DFT code's match a calculation with all the electrons."}, "notes": ["Sites are numbered by element in the order of the structure's list, and are given only where an element's atoms differ by 0.05 e or more.", "A Bader charge is not an oxidation state: in a salt it's usually smaller, and in an alloy it also counts how the atoms share the space.", "Our own script averages the atoms' charges, and gives any maximum of the density on a bond between two like atoms of a non-metal or metalloid to those atoms.", "Electrons between the atoms, as in an electride, count as an atom's unless the density has a maximum there.", "The values leave out spin–orbit coupling."], "structure": {"cell": {"a": 4.336, "c": 9.899}, "sites": [["Ca", "2g", 0, 0.5, 0.2552], ["Pt", "1a", 0, 0, 0], ["Pt", "1b", 0.5, 0.5, 0], ["Pt", "2g", 0, 0.5, 0.6236], ["Cu", "1c", 0.5, 0.5, 0.5], ["As", "1d", 0, 0, 0.5], ["As", "2g", 0, 0.5, 0.8666]], "relaxed_in": "r²SCAN", "starting_structure": "a calculated one from the Alexandria database"}, "values": {"mean_charges_e": {"Ca": 1.47, "Pt": -0.77, "Cu": 0.17, "As": -0.01}, "charges_of_unlike_sites_e": {"Pt1": -0.6, "Pt2": -0.6, "Pt3": -0.94, "As1": -0.08, "As2": 0.02}, "mean_basin_volumes_Å3": {"Ca": 13.6, "Pt": 22.9, "Cu": 13.5, "As": 18.0}}, "ground_state": {"method": "r²SCAN", "program": "our DFT code", "energy_above_hull_meV_per_atom": 93, "magnetic_order": "none"}, "run_times": {"this_property": ["Our DFT code, r²SCAN single point with Bader charges (10 atoms, 486 k-points): 59 s on 4 vCPUs (Intel Xeon)."]}}